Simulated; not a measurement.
{"formula": "BaAu4In", "space_group": "C2/m", "property": "plasma frequency and Fermi velocity", "method": {"name": "r²SCAN", "program": "The DFT code and BoltzTraP2 26.3.1", "known_error": "In our tests on 28 metals, its plasma frequencies missed the measured ones by 13% in the median and were mostly too high, most of all in the magnets Fe and FeSn, at 1.7 and 2.6 times the measured."}, "notes": ["BoltzTraP2 interpolated the bands from 4348 irreducible k-points. The sums over the Fermi surface are at 300 K, without spin–orbit coupling. The plasma frequency is Drude's, unscreened. All electrons are taken to have one mean free path λ, which isn't calculated. Correlations that make electrons heavier are left out."], "values": {"plasma_frequency_eV": 3.75, "rms_fermi_velocity_1e5_m_per_s": 6.51, "resistivity_times_mean_free_path_1e-16_ohm_m2": 24.2, "lowest_plasma_frequency_eV": 3.26, "highest_plasma_frequency_eV": 4.18, "resistivity_times_mean_free_path_along_best_axis_1e-16_ohm_m2": 20.4, "resistivity_times_mean_free_path_along_worst_axis_1e-16_ohm_m2": 29.5}, "structure": {"cell": {"a": 10.501, "b": 7.629, "c": 7.51, "beta": 107.13}, "sites": [["Ba", "4i", 0.1881, 0, 0.7725], ["Au", "4g", 0, 0.318, 0], ["Au", "4i", 0.1181, 0, 0.1655], ["Au", "8j", 0.1107, 0.2725, 0.4137], ["In", "4i", 0.3893, 0, 0.2776]], "relaxed_in": "r²SCAN", "starting_structure": "a calculated one from the Alexandria database"}, "ground_state": {"method": "r²SCAN", "program": "dft", "energy_above_hull_meV_per_atom": 40, "magnetic_order": "none"}, "notes_on_the_results": {"notes": ["The plasma frequency is 4.18 eV at 4° from [10−1], 3.75 at 16° from [101] and 3.26 along b, with a root mean square of 3.75. On their own k-mesh, these sums have 0.30 states per eV and atom at the Fermi level.", "The resistivity times λ is 20.4 × 10⁻¹⁶ Ω m² along [10−1], 24.2 at 18° from [101] and 29.5 along b, with a harmonic mean of 24.2."]}, "run_times": {"this_property": ["r²SCAN single point with band energies, 14 runs (12 atoms, 180 k-points): from 16 s (bands at 320 k-points) to 57 s (bands at 870 k-points) on 16 vCPUs (AMD EPYC), summing to 8.4 min.", "BoltzTraP2, band interpolation and Boltzmann transport, 4 runs (12 atoms, 5 bands): from 3 s (88 irreducible k-points) to 12 s (1,581 irreducible k-points) on 4 vCPUs (AMD EPYC), summing to 24 s.", "BoltzTraP2, band interpolation and Boltzmann transport (12 atoms, 5 bands, 4,348 irreducible k-points): 2.4 min on 32 vCPUs (AMD EPYC).", "Together these used 3.5 vCPU-hours."]}}